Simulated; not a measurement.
{"material": "rutile TiO₂ with 2 Er for Ti and 1 O vacancy in 16 formula units, in the lowest arrangement found, stress-free", "wanted": "its permittivity, soft modes and gap, as a capacitor's dielectric", "series": ["rutile TiO₂ with 2 M for Ti and 1 O vacancy in 16 formula units, in the lowest arrangement found, stress-free: M changes", "rutile TiO₂ with n times 2 Er for Ti and 1 O vacancy, in the lowest arrangement found, stress-free: the share changes"], "method": "Plane-wave PAW DFT in VASP 6.6.1 (a patched build, r10), at 0 K and without spin, in a neutral periodic cell, Ti₁₄Er₂O₃₁. It has a cutoff of 600 eV, mostly the GW potentials, a correction for Pulay stress, and 8 k-points, moved a quarter of a step off Γ. The 4f shell of Er is held in the core. The learned potential PET-MAD relaxed all 44 distinct arrangements of the added and missing atoms. It then searched for distortions from 218 shaken starts, and PBEsol relaxed its lowest 5 minima and went on from the lowest. The arrangements had two searches, of which the second and longer favoured symmetric ones, and replaced the first only if PBEsol put it 3 meV per formula unit lower. As the cell repeats, its added Er atoms form endless rows of sites under 4.7 Å apart. Each functional relaxed the atoms and the lattice itself, and went on downhill wherever a vibration at Γ was unstable, alone or with a strain, whose stiffness was taken from the learned potential. So only distortions with this cell's period were tried. Force constants are by central differences: along all 138 directions in PBEsol, and along the soft and polar ones (18 in r²SCAN+rVV10 and 29 in the LDA) in the others, with PBEsol's between the rest. Optical permittivities and Born charges are by perturbation theory, which VASP doesn't have for meta-GGAs. So each permittivity that is labelled r²SCAN+rVV10 has that functional's structure and forces, but PBEsol's optical part and Born charges on that structure. For fields of 1 MV/cm, the atoms are relaxed at fixed strain under the field's forces on their zero-field Born charges, with the symmetry that the field leaves. Gaps are on a finer mesh through Γ. A hybrid's is for the r²SCAN+rVV10 structure, as PBEsol's gap there plus the hybrid's change from it on a coarse mesh. The dielectric-dependent hybrid is PBE0 with its share of exact exchange set to 1 over PBEsol's mean optical permittivity there.", "definitions": "Permittivities are relative and at fixed strain, for one domain with classical ions at 0 K, and have no part from moving walls, hopping defects or carriers. a, b and c are the conventional axes of the ideal rutile structure, as this cell deforms them. Where it shears them, values along a, b and c are along the three perpendicular directions that lie nearest to them. A mean is a third of the trace. A numerical range is for every force constant being 0.1 eV/Å² stiffer or softer, and a permittivity is given as over a value where a direction that carries a dipole is too flat to resolve. The permittivity between two fields is the change in electric displacement over the change in field, each applied to the relaxed cell. An axis's soft mode is the lowest transverse vibration that gives at least a tenth of the ions' permittivity along it, or else the one that gives most. Where several give about a tenth, a slight change in the forces can change which that is. A negative frequency is an imaginary one. A polar distortion is one that allows a polarisation which the ions on their ideal sites wouldn't, and may be only a dopant's off-centring. Shifts are from the nearest ideal sites, less the anions' mean shift. Their polarisation has no part from the electrons, and includes that of the atoms that move around a dopant or vacancy, which isn't ferroelectricity. Space groups hold within 0.012 Å, and coordinations are Hoppe's effective ones. A cell's framework is the bonds of the cations on Ti's sites, up to 1.3 times each one's mean length. The cell counts as its phase while it keeps most of the ideal framework's bonds, gains few others, and keeps roughly its shape, so it may be tilted, distorted, or rebuilt around a dopant.", "known_errors": ["Against measurements, where the first method is judged by marks that were set beforehand. In these checks alone, a cell with any polar distortion counts as having a 1/ε of 0, since none of the measured crystals is ferroelectric.", "1/ε of rutile, anatase, SnO₂ and GeO₂ at room temperature, in r²SCAN+rVV10, PBEsol and the LDA: 7 values are off by a mean 27%, 31% and 21%, or with signs −23%, −31% and −19% (mark 20%). That misses.", "1/ε of rutile, titanates and BaZrO₃ under 50 K, in r²SCAN+rVV10, PBEsol and the LDA: 6 values are off by a mean 32%, 49% and 31%, or with signs −27%, −49% and −2.7% (mark 20%). That misses.", "1/ε between undoped oxides or their axes, in r²SCAN+rVV10, PBEsol and the LDA: 20 changes are off by 23%, 24% and 26% of their mean size (mark 50%); the sign is right in 20, 20 and 20 of 20 (mark 80%). That passes. Scored again afterwards, with each polar cell's own permittivity: 20 changes are off by 24%, 26% and 26% of their mean size; the sign is right in 20, 19 and 20 of 20.", "1/ε with doping or alloying, in rutile, perovskites and MgO, where Al in rutile has only a sign, in r²SCAN+rVV10, PBEsol and the LDA: 7 changes are off by 132%, 122% and 136% of their mean size (mark 50%); the sign is right in 8, 5 and 7 of 10 (mark 80%). That misses. Scored again afterwards, with each polar cell's own permittivity: 7 changes are off by 62%, 72% and 63% of their mean size; the sign is right in 8, 6 and 7 of 10.", "SrTiO₃'s permittivity between ±1 MV/cm at room temperature, from a fit that is probably extrapolated, and which of two directions in rutile a field lowers more, in r²SCAN+rVV10, PBEsol and the LDA: 1 value is off by 39%, 54% and 17%, or with signs 39%, 54% and 17% (mark 30%); the sign is right in 1, 1 and 1 of 1 (mark 100%). That misses.", "Undoped oxides' soft modes at room temperature, in r²SCAN+rVV10, PBEsol and the LDA: 11 values are off by a mean 17%, 27% and 15%, or with signs −14%, −27% and −9% (mark 15%). That misses.", "Undoped oxides' lattice constants at room temperature, in r²SCAN+rVV10, PBEsol and the LDA: 12 values are off by a mean 0.2%, 0.3% and 1.2%, or with signs −0.2%, −0.3% and −1.2% (mark 0.5%). That passes.", "Undoped oxides' optical permittivity, which for the first method is PBEsol's on its structure, in r²SCAN+rVV10, PBEsol and the LDA: 7 values are off by a mean 15%, 16% and 15%, or with signs 15%, 16% and 15% (mark 10%). That misses.", "Undoped oxides' gaps, mostly optical ones, in HSE06, the dielectric-dependent hybrid, r²SCAN+rVV10, PBEsol and the LDA: 18 values are off by a mean 8%, 6%, 29%, 42% and 40%, or with signs −2.6%, 3.0%, −29%, −42% and −40% (mark 10%); 11 changes are off by 38%, 20%, 38%, 48% and 43% of their mean size (mark 50%); the sign is right in 10, 11, 10, 9 and 10 of 11 (mark 80%). That passes.", "Undoped rutile TiO₂ is much too soft here. Its permittivity in r²SCAN+rVV10 is about 270 along a and 440 along c, against a measured 90 and 167 at room temperature, and 115 and 251 at 4 K (Samara and Peercy). So it probably turns polar too readily with strain or dopants. In PBEsol even the stress-free crystal distorts, by its vibration at (½, ½, ¼), which the real one doesn't.", "A ferroelectric cell's permittivity is that of one frozen domain. So a dopant or strain that makes it more polar can lower it here, and yet raise it at room temperature, by bringing the Curie point nearer. No such permittivity has a check against measurements.", "A finer k-mesh moved a soft mode's force constant by up to 0.1 eV/Å² in rutile, anatase and SrTiO₃, which is about 3% of a permittivity of 100, and 30% of one of 1,000. Equivalent axes can differ by as much. Four cases were repeated whole on finer meshes, which moved their gaps by under 1%.", "In the first 63 repeats in Quantum ESPRESSO, with other potentials, PBEsol's 1/ε differed by a median 3%. Soft crystals differed more: KTaO₃'s permittivity was about 330 here and 2,500 there, and BaO's 109 and 75.", "A doped cell is one arrangement, and not an average over them. So the arrangement, and the cell's shape, can decide the sign of a change, and of a trend with the share.", "The learned potential slightly favours polar forms. Of the first 135 cells that were searched again from another seed, two ended lower, by 1 and 4 meV per formula unit. "], "doubts": ["Some of these results are doubtful; see the notes after them."], "static_permittivity_along_a_b_c": {"r²SCAN+rVV10": [66.6, 66.7, 141], "PBEsol": [68.7, 64.0, 140], "LDA": [62.7, 57.9, 178]}, "mean_static_permittivity": {"r²SCAN+rVV10": 91.3, "PBEsol": 90.8, "LDA": 99.6}, "principal_static_permittivities": {"r²SCAN+rVV10": [35.1, 86.9, 152], "PBEsol": [34.7, 84.3, 153], "LDA": [36.0, 72.7, 190]}, "optical_permittivity_along_a_b_c": {"PBEsol on the r²SCAN+rVV10 structure": [6.27, 6.21, 7.16], "PBEsol": [6.21, 6.14, 7.1], "LDA": [6.4, 6.32, 7.29]}, "along c (the most polarisable axis in PBEsol)": {"static_permittivity's_numerical_range": {"r²SCAN+rVV10": [127, 159], "PBEsol": [127, 157], "LDA": [156, 215]}, "permittivity_between_fields_of_±1_MV_per_cm": {"r²SCAN+rVV10": 194, "PBEsol": 207, "LDA": 189}, "polarisation_gained_in_each_field_uC_per_cm2": {"r²SCAN+rVV10": [23.66, 10.47], "PBEsol": [25.44, 10.98], "LDA": [22.09, 11.13]}, "energy_stored_in_each_field_J_per_cm3": {"r²SCAN+rVV10": [11.34, 4.98], "PBEsol": [12.04, 5.3], "LDA": [9.2, 5.04]}}, "soft_mode_along_a_b_c_per_cm": {"r²SCAN+rVV10": [63, 57, 57], "PBEsol": [135, 63, 58], "LDA": [52, 243, 52]}, "its_share_of_the_ions'_permittivity": {"r²SCAN+rVV10": [0.14, 0.14, 0.4], "PBEsol": [0.1, 0.11, 0.41], "LDA": [0.14, 0.1, 0.56]}, "the_cell's_lowest_and_highest_optical_vibration_per_cm": {"PBEsol": [37, 831]}, "gap_eV": {"r²SCAN+rVV10": 2.5, "PBEsol": 2.15, "LDA": 2.11, "HSE06": 3.71, "dielectric-dependent hybrid": 3.54}, "dielectric-dependent_hybrid's_share_of_exact_exchange": 0.153, "space_group": {"r²SCAN+rVV10": "P1, whose arrangement is itself polar", "PBEsol": "P1, whose arrangement is itself polar", "LDA": "P1, whose arrangement is itself polar"}, "a_b_c_A": {"r²SCAN+rVV10": [4.628, 4.65, 3.038], "PBEsol": [4.637, 4.657, 3.028], "LDA": [4.583, 4.6, 3.007]}, "angles_deg": {"r²SCAN+rVV10": [90.1, 89.7, 92.7], "PBEsol": [90.2, 89.6, 92.9], "LDA": [90.1, 89.7, 92.5]}, "volume_per_formula_unit_A3": {"r²SCAN+rVV10": 32.65, "PBEsol": 32.66, "LDA": 31.66}, "mean_polar_shift_of_Ti_along_a_b_c_A": {"r²SCAN+rVV10": [-0.048, 0.042, -0.025], "PBEsol": [-0.053, 0.047, -0.029], "LDA": [-0.042, 0.034, -0.018]}, "polarisation_of_the_ions'_shifts_by_formal_charges_uC_per_cm2": {"r²SCAN+rVV10": 11.2, "PBEsol": 12.6, "LDA": 9.7}, "what_explains_them_in_r²SCAN+rVV10": {"by_element": {"Ti": {"mean_bond_A": 1.931, "shortest_bond_A": 1.761, "coordination": 5.4, "largest_shift_A": 0.47, "mean_PBEsol_born_charge_along_a_b_c_e": [5.64, 5.6, 6.69]}, "Er": {"mean_bond_A": 2.203, "shortest_bond_A": 2.143, "coordination": 6.0, "largest_shift_A": 0.27, "mean_PBEsol_born_charge_along_a_b_c_e": [4.13, 4.16, 4.88]}, "O": {"largest_shift_A": 0.37, "mean_PBEsol_born_charge_along_a_b_c_e": [-2.81, -2.8, -3.34]}}, "framework's_bonds": {"ideal": 93, "lost": 0, "new": 0}, "cations_on_the_sites_beside_each_anion_vacancy": ["Ti Ti Ti"], "valence_edge": {"over_the_mean_potential_at_the_oxygen_cores_eV": 122.66, "elements'_shares": {"O": 0.98}}, "conduction_edge": {"over_the_mean_potential_at_the_oxygen_cores_eV": 125.16, "elements'_shares": {"Ti": 0.93, "O": 0.07}}}, "changes": {"from": "rutile TiO₂, stress-free", "1000 over the mean static permittivity": {"r²SCAN+rVV10": 7.9, "PBEsol": 8.9, "LDA": 5.9, "methods_agree_on_the_sign": "yes"}, "the permittivity between fields of ±1 MV/cm along the most polarisable axis": {"r²SCAN+rVV10": -110.0, "PBEsol": -208.0, "LDA": -83.0, "methods_agree_on_the_sign": "yes"}, "the gap, in eV": {"r²SCAN+rVV10": 0.29, "PBEsol": 0.28, "LDA": 0.27, "HSE06": 0.31, "dielectric-dependent hybrid": 0.54, "methods_agree_on_the_sign": "yes"}}, "r²SCAN+rVV10_structure": {"cell_A": [[4.535, 4.533, 6.083], [4.5, 4.548, -6.068], [-4.752, 4.765, -6.095]], "fractional_positions": {"Ti": "0.1391 0.3618 0.0249; 0.0111 0.9883 0.0105; 0.3891 0.1168 0.0283; 0.0005 0.4996 0.5214; 0.3826 0.6215 0.5064; 0.2419 0.2497 0.5140; 0.6063 0.3832 0.4702; 0.4955 0.9954 0.5050; 0.8969 0.1105 0.5501; 0.2629 0.7439 0.0230; 0.4676 0.5357 0.9551; 0.8957 0.6012 0.0306; 0.7366 0.2664 0.9350; 0.7541 0.7453 0.5232", "Er": "0.0910 0.8803 0.4713; 0.6353 0.8738 0.0077", "O": "0.0643 0.1279 0.4757; 0.2225 0.2695 0.6955; 0.4545 0.0317 0.6744; 0.0334 0.4732 0.3038; 0.1042 0.5919 0.0043; 0.2723 0.2187 0.2970; 0.1517 0.1556 0.9973; 0.3556 0.3525 0.0049; 0.5927 0.1284 0.0033; 0.0405 0.9683 0.8163; 0.2806 0.7366 0.8071; 0.1767 0.6180 0.5147; 0.3523 0.8426 0.4892; 0.5319 0.4779 0.8024; 0.2245 0.7748 0.1978; 0.4049 0.3996 0.4949; 0.6031 0.5925 0.4990; 0.7711 0.2166 0.7817; 0.4728 0.5346 0.1841; 0.6455 0.1607 0.4859; 0.8418 0.3564 0.4918; 0.9428 0.0407 0.1505; 0.7118 0.7769 0.6914; 0.9797 0.5321 0.7023; 0.5235 0.9717 0.3044; 0.3921 0.9083 0.0116; 0.8127 0.7266 0.3351; 0.6714 0.6106 0.0224; 0.8704 0.8323 0.9931; 0.9023 0.3933 0.9982; 0.8676 0.9286 0.4983"}}, "notes_on_the_results": {"doubts": ["In the LDA a field of 1 MV/cm seems to switch the cell to another polarisation or form, which may even lie slightly lower, so the permittivity between the fields includes that jump, and may not be reversible.", "In r²SCAN+rVV10 and PBEsol a field of 1 MV/cm polarises it over 50% more than its static permittivity would, so it's probably driven into or near another form, and may not come back.", "In r²SCAN+rVV10, PBEsol and the LDA the cell is polar, so its permittivity may be a frozen ferroelectric's, and far from that at room temperature."]}, "run_times": ["a search with the learned potential PET-MAD, 4 runs (47 atoms): 289 to 569 s each on 16 vCPUs (AMD EPYC, Intel Xeon).", "a search with the learned potential PET-MAD, 4 runs (47 atoms): 349 to 731 s each on 32 vCPUs (AMD EPYC, Intel Xeon).", "PBEsol relaxation in VASP, 24 runs (47 atoms): 88 to 1,326 s each on 32 vCPUs (AMD EPYC, Intel Xeon).", "PBEsol forces on displaced atoms in VASP, 34 runs (47 atoms): 1,152 to 3,694 s each on 32 vCPUs (AMD EPYC, Intel Xeon).", "r²SCAN+rVV10 relaxation in VASP, 5 runs (47 atoms): 450 to 1,932 s each on 32 vCPUs (AMD EPYC).", "PBEsol permittivity and Born charges by perturbation theory in VASP, 3 runs (47 atoms): 2,074 to 5,847 s each on 32 vCPUs (AMD EPYC).", "r²SCAN+rVV10 forces on displaced atoms in VASP, 16 runs (47 atoms): 808 to 2,170 s each on 32 vCPUs (AMD EPYC, Intel Xeon).", "r²SCAN+rVV10 relaxation under constant forces in VASP, 8 runs (47 atoms): 1,586 to 2,884 s each on 32 vCPUs (AMD EPYC, Intel Xeon).", "r²SCAN+rVV10 levels on a fine mesh in VASP (47 atoms): 1,385 s on 32 vCPUs (AMD EPYC).", "PBEsol relaxation under constant forces in VASP, 5 runs (47 atoms): 485 to 1,327 s each on 32 vCPUs (AMD EPYC).", "PBEsol levels on a fine mesh in VASP, 5 runs (47 atoms): 476 to 1,296 s each on 32 vCPUs (AMD EPYC, Intel Xeon).", "LDA relaxation in VASP, 5 runs (47 atoms): 353 to 1,280 s each on 32 vCPUs (AMD EPYC).", "LDA forces on displaced atoms in VASP, 12 runs (47 atoms): 261 to 2,419 s each on 32 vCPUs (AMD EPYC, Intel Xeon).", "LDA permittivity and Born charges by perturbation theory in VASP (47 atoms): 3,598 s on 32 vCPUs (Intel Xeon).", "LDA relaxation under constant forces in VASP, 3 runs (47 atoms): 779 to 1,280 s each on 32 vCPUs (AMD EPYC, Intel Xeon).", "LDA levels on a fine mesh in VASP (47 atoms): 927 s on 32 vCPUs (AMD EPYC).", "HSE06 single point in VASP, 4 runs (47 atoms): 1,309 to 2,046 s each on 32 vCPUs (AMD EPYC, Intel Xeon).", "dielectric-dependent hybrid single point in VASP (47 atoms): 1,833 s on 32 vCPUs (AMD EPYC).", "a relaxation with the learned potential PET-MAD (47 atoms): 58 s on 8 vCPUs (Intel Xeon)."]}